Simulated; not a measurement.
{"formula": "FeCr2O8(NO2)", "space_group": "C2/m", "property": "effective masses", "method": {"name": "r²SCAN+U+rVV10 without spin–orbit coupling or phonons, as the bare bands' conductivity masses, averaged over each edge's carriers at 300 K", "program": "The DFT code and BoltzTraP2 26.3.1"}, "notes": ["The layers lie in the ab plane.", "A carrier's mass is the harmonic mean over directions.", "The distance to the next band is the least at one k-point, among the states within 0.1 eV of the edge.", "The moments are held in their order, which a real crystal may have lost at 300 K. Another order, even of nearly the same energy, can halve or double a heavy mass.", "These masses can depend strongly on the U, and with the same U two codes differed by a quarter in one of our tests. Real carriers in such a crystal may hop as small polarons, which are left out.", "The remaining notes are on the crystal's structure and ground state.", "In our tests on oxides, the gap in r²SCAN with a U missed measured ones by 0.5 eV on average, and was about as often too wide as too narrow.", "r²SCAN+U+rVV10 can choose the wrong magnetic order, or give one to a crystal that really has none."], "caution": "Some of these results are doubtful; see the notes after them.", "structure": {"cell": {"a": 8.475, "b": 5.535, "c": 7.637, "beta": 104.39}, "sites": [["Fe", "2a", 0, 0, 0], ["Cr", "4i", 0.4046, 0, 0.2003], ["N", "2c", 0, 0, 0.5], ["O", "4i", 0.1343, 0, 0.5611], ["O", "4i", 0.2415, 0, 0.0313], ["O", "4i", 0.3497, 0, 0.3843], ["O", "8j", -0.0145, 0.2513, 0.8085]], "relaxed_in": "r²SCAN+U+rVV10 (U = 2.5 eV on Fe and 1 eV on Cr)", "starting_structure": "a calculated one from the Alexandria database"}, "values": {"electron_mass_mₑ": 20, "electron_masses_by_direction_mₑ": {"at 10° from a": 13, "along b": 24, "at 10° from the normal to the ab plane": 37}, "electron_mass_within_layers_mₑ": 17, "electron_density_of_states_mass_mₑ": 16, "effective_density_of_conduction_states_at_300_K_per_cm3": 1.6e+21, "distance_to_the_next_conduction_band_of_its_spin_eV": 0.0, "hole_mass_mₑ": 3.9, "hole_masses_by_direction_mₑ": {"along b": 2.1, "along a": 3.6, "normal to the ab plane": 39}, "hole_mass_within_layers_mₑ": 2.7, "hole_density_of_states_mass_mₑ": 4.3, "effective_density_of_valence_states_at_300_K_per_cm3": 2.2e+20, "distance_to_the_next_valence_band_of_its_spin_eV": 0.08}, "ground_state": {"method": "r²SCAN+U+rVV10", "program": "dft", "energy_above_hull_meV_per_atom": 65, "magnetic_order": "antiferromagnetic"}, "notes_on_the_results": {"notes": ["HSE06 puts a band edge in another valley, so the masses may differ from these.", "The magnetic cell is twice as large as the crystal's primitive cell. That folds the bands, so the next band can be the same one, brought from another wavevector."], "on_the_method": {"known_error": "We have no test on magnets or on bands as narrow as its electrons' and holes', whose masses depend strongly on the functional and the U, and whose real carriers often hop as small polarons."}}, "run_times": {"this_property": ["r²SCAN+U+rVV10 single point with band energies, 4 runs (28 atoms, 120 k-points, spin-polarised): from 26 s (bands at 58 k-points) to 72 s (bands at 320 k-points) on 16 vCPUs (AMD EPYC), summing to 3.6 min.", "BoltzTraP2, band interpolation and Boltzmann transport (28 atoms, 26 bands, 255 irreducible k-points): 9 s on 4 vCPUs (AMD EPYC).", "Together these used 59 vCPU-minutes."]}}